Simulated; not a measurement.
{"formula": "Ba2ScZrS6", "space_group": "P2_1/c", "property": "Bader charges", "method": {"name": "r²SCAN+rVV10, with Bader's analysis of the density", "program": "our DFT code", "known_error": "In our tests on over 100 crystals, our DFT code's and VASP's mean charges of an element differed by 0.01 e in the median, and by about 0.3 e at most, in perchlorates, where our DFT code's match a calculation with all the electrons."}, "notes": ["A Bader charge is not an oxidation state: in a salt it's usually smaller, and in an alloy it also counts how the atoms share the space.", "Our own script averages the atoms' charges, and gives any maximum of the density on a bond between two like atoms of a non-metal or metalloid to those atoms.", "Electrons between the atoms, as in an electride, count as an atom's unless the density has a maximum there."], "values": {"mean_charges_e": {"Ba": 1.54, "Sc": 1.86, "Zr": 2.21, "S": -1.19}, "mean_basin_volumes_Å3": {"Ba": 26.8, "Sc": 9.7, "Zr": 12.0, "S": 28.8}}, "structure": {"cell": {"a": 7.038, "b": 7.065, "c": 12.218, "beta": 125.16}, "sites": [["Ba", "4e", 0.2426, 0.0329, 0.7496], ["Sc", "2a", 0, 0, 0], ["Zr", "2d", 0.5, 0, 0.5], ["S", "4e", 0.1929, 0.2189, 0.4743], ["S", "4e", 0.2564, 0.7188, 0.4747], ["S", "4e", 0.2991, 0.0023, 0.25]], "relaxed_in": "r²SCAN+rVV10", "starting_structure": "a calculated one from the Alexandria database"}, "ground_state": {"method": "r²SCAN+rVV10", "program": "our DFT code", "energy_above_hull_meV_per_atom": 88, "magnetic_order": "none"}, "run_times": {"this_property": ["Our DFT code, r²SCAN+rVV10 single point with Bader charges (20 atoms, 200 k-points): 28 s on 16 vCPUs (Intel Xeon)."]}}